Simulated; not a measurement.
{"property": "core-level binding energies and their shifts (XPS)", "surface": "bare Mo(110)", "species": "H2O (water), adsorbed whole. Its O is bonded to 1 Mo of the surface.", "structure_from": "r²SCAN+rVV10 in our DFT code relaxed it, after a search with a learned potential. It's the lowest structure found in which the adsorbate stays whole, but the search also met a lower product of a reaction. In that functional it lies at -0.80 eV from the clean slab and the free adsorbate.", "series": ["Core levels after adsorption of the hydrides of C, N, O and F on bare Mo(110), changing the element", "Core levels after adsorption of the hydrides of group 16 on bare Mo(110), changing the element", "Core levels after adsorption of water and the alcohols, ROH, on bare Mo(110), changing the group R", "Core levels after adsorption of oxidants on bare Mo(110), changing the oxidant", "Core levels after adsorption of H2O on the close-packed faces of bare metals, changing the metal", "Core levels after adsorption of H2O on the metals, nitrides and oxides that meet in selective deposition, changing the surface"], "slab": "The slab was cut from the bulk crystal, with 4 atomic layers. The lowest 2 are held at the bulk's places. Here its cell has 64 Mo, O and 2 H in all, on 1.12 nm², which makes 0.89 of the added species per nm².", "definition": "A binding energy is the energy that takes one electron out of that atom's core shell, with the other electrons relaxed and the nuclei held, as in the main line of an X-ray photoelectron spectrum (XPS). It counts from the Fermi level. For a shift from a gas, the clean face's work function is added. A shift is this line less the other, so that a positive one is a higher binding energy. Its initial-state part is the change in the depth of the shell's Kohn–Sham level without a hole, and its final-state part is the rest, which is negative where the hole is better screened. Satellites, multiplets and vibrations are left out.", "method": "Plane-wave PAW DFT in VASP 6.6.1, in r²SCAN, RPBE and PBEsol, all on that one structure, with a cutoff of 450 eV, real-space projectors, Gaussian smearing of 0.15 eV, a Γ-centred 3×3 mesh, and the Coulomb kernel cut off across the vacuum. The PAW files are Mo_sv, O and H. Each energy is the difference of two self-consistent total energies, with and without the hole (ΔSCF). The hole is spherical and has no spin, and the rest of the core is frozen. The runs have no spin. The electron goes to the Fermi level. Our own classical correction, for a charge and its mirror image with the calculated dipole, takes out the repulsion of the hole's periodic images. Charges are Bader's, from critic2, and count the hole's own. They're only a rough guide to a shift, since a hole makes its atom's basin swell, and the border between two atoms of one element moves easily. So a species' gain of Bader electrons overstates what the hole draws from the slab, most of all where its atom is bonded to the surface. A bond here is a distance within about 0.4 Å of the sum of two covalent radii.", "scale": "The calculation gives only differences, so each functional is made to match one measured line of each element, which no shift depends on: O 1s at 539.9 eV in H2O gas (as given by Ozaki et al., 2016); Mo 3d5/2 at 227.9 eV from the Fermi level in molybdenum (as given by the X-Ray Data Booklet).", "known_errors": "Our lab check was on faces of metals, clean and with atoms or small molecules. r²SCAN missed 19 measured shifts of the substrate's own top atoms by 0.07 eV on average, or 20% of their mean size (RPBE by 0.06 eV and PBEsol by 0.06 eV), and by 0.1 at most, and had the right sign in 15 of the 15 of 0.2 eV or more. It missed 34 binding energies by 0.20 eV on average, or 0.05% (RPBE by 0.26 eV and PBEsol by 0.27 eV), and by 0.7 at most. In a change of those from one species or surface to another it missed by 0.29 eV, or 23% of the changes' mean size. That met our own marks. On the molecules by which we chose the PAW files, r²SCAN's shifts differed on average from those of all-electron PySCF, whose whole core relaxes, by 0.03 eV for O (2%; 8 molecules; 0.05 eV in the final-state part alone) and 0.17 eV for Mo (3%; 4 molecules; 0.04 eV in the final-state part alone). In tests on Al, Cu or Ru, a line moved by 0.02 eV on average and 0.07 at most with the holes twice as far apart, at the same coverage (6 holes, in PBEsol); by 0.01 eV on average and 0.02 at most with a finer k-mesh (6 holes, in PBEsol); by 0.04 eV on average and 0.14 at most with a cutoff of 600 eV and exact projectors (6 holes, in r²SCAN). At the top of a tall species the holes' distance moved one by 0.11 eV. No thicker slab of a metal was tested. No shift of a surface species from a free molecule was checked against measurements, and such a one also has the error of the face's vacuum level. The lines are for this coverage, and include the field of the species in the other cells. In three PBEsol tests outside metals, a quarter of the coverage moved a line by 0.14 to 0.37 eV, or 14 to 27% of the species' change to the vacuum level. A line also depends on its structure: bonds 0.02 Å shorter moved one molecule's Hf 4f by 0.22 eV.", "substrate": {"about": "Its own lines are of a hole in a supercell of 64 atoms of the bulk crystal, at the slab's calculated lattice. The scales' crystals have lattices of their own, so even a pure metal's line can differ a little from the one that sets its scale.", "binding_energy_eV": {"Mo 3d5/2": {"r²SCAN": 227.9, "RPBE": 227.9, "PBEsol": 227.9}}, "clean_face's_work_function_eV": {"r²SCAN": 4.63, "RPBE": 4.45, "PBEsol": 4.74}, "work_function_with_the_species_in_r²SCAN_eV": 4.12}, "lines": [{"line": "O 1s", "atom": "O1", "which_is": "O in H2O, bonded to 2 H, and to Mo of the surface", "atoms_like_it_with_itself": 1, "bond_lengths_ang": {"H": [0.97, 0.97], "surface Mo": [2.29]}, "height_over_the_clean_face's_outermost_heavy_atom_ang": 2.4, "binding_energy_eV": {"r²SCAN": 533.64, "RPBE": 533.55, "PBEsol": 533.55}, "shifts": [{"from": "free H2O's O bonded to 2 H", "eV": {"r²SCAN": -1.62, "RPBE": -1.91, "PBEsol": -1.61}, "initial-state_part_in_r²SCAN_eV": 2.49, "final-state_part_in_r²SCAN_eV": -4.11}], "in_r²SCAN": {"bader_charge_without_and_with_the_hole_e": [-1.32, -1.05], "species'_gain_of_bader_electrons_with_the_hole": 0.61, "correction_for_the_hole's_images_already_included_eV": 0.0}}, {"line": "Mo 3d5/2", "atom": "Mo2", "which_is": "surface Mo bonded to 10 Mo, and to O of the species", "atoms_like_it_with_itself": 1, "bond_lengths_ang": {"Mo": "2.73 to 3.16", "species O": [2.29]}, "height_over_the_clean_face's_outermost_heavy_atom_ang": 0.1, "binding_energy_eV": {"r²SCAN": 227.89, "RPBE": 227.85, "PBEsol": 227.87}, "shifts": [{"from": "the substrate's own line", "eV": {"r²SCAN": -0.01, "RPBE": -0.04, "PBEsol": -0.03}, "initial-state_part_in_r²SCAN_eV": 0.14, "final-state_part_in_r²SCAN_eV": -0.15}], "in_r²SCAN": {"bader_charge_without_and_with_the_hole_e": [0.17, -0.26], "correction_for_the_hole's_images_already_included_eV": 0.0}}], "agreement_of_the_functionals": {"shifts_whose_sign_they_agree_on": 1, "shifts_whose_sign_they_disagree_on": 0, "other_shifts_within_0.1_eV_of_zero_in_one_or_more": 1, "their_mean_span": "0.17 eV, or 21% of the shifts' mean size"}, "clean_face's_top_atoms'_binding_energies_in_r²SCAN_eV": ["Mo bonded to 10 Mo, 0.0 Å deep: 227.71", "Mo bonded to 14 Mo, 2.1 Å deep: 228.03"], "structure": {"about": "In Å, with z along the outward normal. The atoms with lines are numbered, and the rest of the species and the slab's nearest atoms follow.", "cell_ang": [[10.891, 0.0, 0.0], [-3.63, 10.268, 0.0], [0.0, 0.0, 20.0]], "atoms": ["O1 0.00 0.00 0.00", "Mo2 -0.03 0.03 -2.29", "H 0.04 0.91 0.32", "H -0.84 -0.37 0.31", "Mo -0.94 -1.25 -4.52", "Mo 0.87 1.31 -4.52", "Mo 0.87 -2.55 -2.40", "Mo 2.70 0.04 -2.40", "Mo -2.77 0.02 -2.41", "Mo -0.94 2.61 -2.41", "Mo 1.77 -1.25 -4.51", "Mo -1.84 1.30 -4.52", "Mo -1.86 -2.55 -2.39", "Mo 1.79 2.61 -2.39"]}, "run_times": ["the ground state of a slab in VASP, in PBEsol and then RPBE and then r²SCAN (67 atoms): 2,254 s on 16 vCPUs (Intel Xeon).", "a core hole of a slab in VASP, in PBEsol and then RPBE and then r²SCAN, 2 runs (67 atoms): 2,772 to 3,990 s each on 16 vCPUs (AMD EPYC)."]}